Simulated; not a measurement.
{"formula": "Sc8Ge3PTe4", "space_group": "R-3m", "property": "plasma frequency and Fermi velocity", "method": {"name": "r²SCAN", "program": "The DFT code and BoltzTraP2 26.3.1", "known_error": "In our tests on 28 metals, its plasma frequencies missed the measured ones by 13% in the median and were mostly too high, most of all in the magnets Fe and FeSn, at 1.7 and 2.6 times the measured."}, "notes": ["BoltzTraP2 interpolated the bands from 80 irreducible k-points. The sums over the Fermi surface are at 300 K, without spin–orbit coupling. The plasma frequency is Drude's, unscreened. All electrons are taken to have one mean free path λ, which isn't calculated. Correlations that make electrons heavier are left out."], "values": {"plasma_frequency_eV": 2.69, "rms_fermi_velocity_1e5_m_per_s": 5.57, "resistivity_times_mean_free_path_1e-16_ohm_m2": 38.2, "lowest_plasma_frequency_eV": 2.41, "highest_plasma_frequency_eV": 2.82, "resistivity_times_mean_free_path_along_best_axis_1e-16_ohm_m2": 35.5, "resistivity_times_mean_free_path_along_worst_axis_1e-16_ohm_m2": 45.0}, "structure": {"cell": {"a": 7.983, "c": 20.007}, "sites": [["Sc", "6c", 0, 0, 0.2394], ["Sc", "18h", 0.166, 0.834, 0.5713], ["Ge", "9d", 0.5, 0, 0.5], ["P", "3b", 0, 0, 0.5], ["Te", "3a", 0, 0, 0], ["Te", "9e", 0.5, 0, 0]], "relaxed_in": "r²SCAN", "starting_structure": "a calculated one from the Alexandria database"}, "ground_state": {"method": "r²SCAN", "program": "dft", "energy_above_hull_meV_per_atom": 19, "magnetic_order": "none"}, "notes_on_the_results": {"notes": ["The plasma frequency is 2.82 eV in the ab plane and 2.41 along c, with a root mean square of 2.69. On their own k-mesh, these sums have 0.21 states per eV and atom at the Fermi level.", "The resistivity times λ is 35.5 × 10⁻¹⁶ Ω m² in the ab plane and 45.0 along c, with a harmonic mean of 38.2."]}, "run_times": {"this_property": ["r²SCAN single point with band energies, 3 runs (16 atoms, 5×5×5 k-mesh): from 9 s (bands at 32 k-points) to 36 s (bands at 320 k-points) on 16 vCPUs (AMD EPYC), summing to 60 s.", "BoltzTraP2, band interpolation and Boltzmann transport, 2 runs (16 atoms): 2 s (5 bands, 32 irreducible k-points) and 2 s (6 bands, 80 irreducible k-points) on 4 vCPUs (AMD EPYC).", "Together these used 16 vCPU-minutes."]}}